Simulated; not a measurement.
{"material": "amorphous Ge₃₁Ga₁₁Se₄₈Te₁₀", "nominal_atomic_percent": {"Ga": 11.0, "Ge": 31.0, "Se": 48.0, "Te": 10.0}, "how_its_cells_were_made": "A learned potential (a NEP) cooled 6 melts of about 100 atoms (starting temperature 1200 K) at 0.7 K/ps, under 0.3 GPa, and another, PET-MAD, annealed them. VASP, in r²SCAN+rVV10 without spin, then relaxed each glass's atoms and volume at 0 K. The melts were cooled under a load, which was chosen to bring six trial glasses near their measured densities. So fast a quench leaves more disorder than a real glass has, and the composition may really crystallise or unmix.", "cell": "Number 3 of 6. One cell's values scatter about the glass's.", "atoms_in_the_cell": {"Ga": 10, "Ge": 30, "Se": 47, "Te": 10}, "structure": {"method": "A learned potential's quench, last relaxed in r²SCAN+rVV10 by our DFT code.", "cubic_cell_side_angstrom": 14.05, "positions_angstrom": {"Ga": [[2.27, 11.06, 11.44], [5.45, 7.0, 2.52], [10.07, 8.1, 13.55], [8.72, 1.79, 0.32], [1.52, 4.15, 13.83], [2.76, 7.51, 9.99], [0.38, 5.14, 6.31], [1.17, 1.23, 0.49], [11.44, 11.16, 9.13], [4.19, 5.31, 11.69]], "Ge": [[4.15, 3.99, 2.0], [11.05, 0.49, 3.05], [2.05, 12.34, 8.4], [6.78, 4.61, 6.68], [10.15, 4.16, 6.63], [6.04, 7.45, 10.04], [6.54, 0.79, 11.51], [4.02, 11.45, 4.19], [3.44, 0.32, 11.87], [12.01, 2.5, 6.33], [4.42, 13.29, 8.99], [1.86, 12.16, 0.84], [12.91, 6.83, 0.99], [10.09, 3.92, 10.84], [6.01, 10.56, 2.91], [7.96, 11.9, 9.14], [1.55, 8.21, 5.55], [8.5, 8.98, 1.89], [10.58, 7.78, 7.45], [13.06, 13.2, 6.56], [6.95, 13.97, 3.19], [9.01, 8.59, 10.17], [13.44, 7.99, 4.32], [13.18, 6.27, 11.62], [3.19, 6.52, 4.64], [12.25, 2.38, 13.3], [0.63, 13.83, 3.73], [10.26, 13.83, 11.57], [7.64, 3.71, 3.14], [4.32, 4.79, 8.33]], "Se": [[0.67, 7.22, 7.51], [11.4, 8.72, 9.61], [6.7, 12.31, 1.49], [2.27, 5.12, 10.18], [8.49, 0.1, 9.94], [13.2, 5.63, 4.26], [9.42, 10.31, 0.23], [13.81, 13.33, 0.86], [9.66, 13.71, 13.84], [4.33, 7.71, 11.96], [4.56, 12.13, 11.23], [1.32, 9.37, 10.03], [12.78, 2.02, 4.15], [13.44, 11.23, 7.81], [8.45, 3.14, 7.87], [9.66, 11.47, 7.6], [3.1, 6.41, 2.18], [2.25, 10.23, 13.69], [0.6, 2.41, 12.42], [6.6, 1.71, 1.63], [8.23, 7.93, 8.03], [11.56, 11.89, 11.39], [11.5, 4.72, 12.86], [6.03, 8.89, 1.13], [11.47, 5.68, 7.97], [11.56, 1.7, 10.95], [7.92, 10.5, 11.05], [1.88, 11.32, 3.1], [5.35, 1.47, 9.45], [6.13, 4.96, 10.29], [9.64, 6.97, 1.64], [5.44, 7.33, 4.84], [11.25, 0.49, 7.36], [12.66, 12.48, 4.32], [0.93, 6.4, 13.43], [6.55, 5.14, 1.48], [6.08, 3.08, 4.8], [3.91, 3.72, 13.48], [6.09, 11.99, 7.77], [4.34, 7.33, 8.12], [7.97, 9.79, 4.06], [8.75, 6.97, 11.85], [1.15, 3.13, 1.92], [12.39, 8.28, 13.0], [13.52, 8.9, 2.17], [3.3, 14.03, 0.44], [13.69, 3.33, 7.74]], "Te": [[10.03, 3.15, 2.13], [1.38, 0.25, 6.61], [1.04, 13.33, 10.91], [8.72, 5.69, 5.02], [8.97, 0.04, 4.8], [3.14, 10.21, 6.33], [2.75, 4.18, 5.57], [11.3, 9.13, 5.37], [4.73, 13.92, 4.63], [7.87, 3.11, 12.34]]}}, "density": {"method": "The volume that VASP's r²SCAN+rVV10 gave after the learned potential's quench.", "known_error": "It was about 4% under the measured density in 32 chalcogenide glasses and films.", "g_per_cm3": 4.71}, "thermal_conductivity": {"method": "Calculated by the harmonic theory of Allen and Feldman, in r²SCAN+rVV10 without spin, by our plane-wave PAW DFT code. That relaxed the cell's atoms again at its volume, to 0.003 eV/Å, and found its force constants by perturbation theory, at 420 eV and Γ. They were interpolated to 4×4×4 wavevectors, with the long-ranged forces of the Born charges. A mode's diffusivity sums its couplings to the others by the heat flux, and we gave that sum's delta function a Gaussian's standard deviation of 0.43 meV, which is four spacings of the lower half of the modes. The modes have Bose–Einstein statistics, and the structure is frozen at every temperature. Anharmonicity, the long free paths of sound waves, any electrons' heat and a film's interfaces are left out.", "known_error": "It usually reads low, and it failed its check on changes. For about 35 chalcogenide glasses and films at room temperature, it gave a median of about 0.75 of the measured value, and 0.6 to 1.15 for eight in ten. Most bulk selenides read about 0.7, as did Ge₂Sb₂Te₅, the best-measured film, while one laboratory's films and two Te-rich glasses mostly read high. It followed the changes among bulk Ge–Ga–Se glasses, but among like tellurides it did worse than assuming none. Other temperatures are unchecked, and many such glasses soften or crystallise below 600 K.", "at_300_k_w_per_m_k": 0.174, "along_x_y_and_z_at_300_k_w_per_m_k": [0.186, 0.175, 0.161], "by_temperature_w_per_m_k": {"100 K": 0.154, "150 K": 0.165, "200 K": 0.17, "250 K": 0.172, "300 K": 0.174, "400 K": 0.175, "500 K": 0.176, "600 K": 0.177}}, "dielectric_response": {"method": "Perturbation theory in r²SCAN+rVV10 by our DFT code, on one shifted k-point, with the ions' part from the harmonic modes at Γ. One soft mode can dominate that part in a cell.", "known_error": "These weren't checked against measurements, and defect levels in a quenched cell's gap can inflate them. In 99 chalcogenide cells the electronic constant was a median 6% above that of a method in VASP, and the static one 9%. In this cell, the program warned that the k-points may be too few for this response.", "electronic_dielectric_constant": 8.73, "static_dielectric_constant": 16.3, "mean_born_charges_e": {"Ga": 2.44, "Ge": 2.3, "Se": -1.71, "Te": -1.28}}, "run_times": ["r²SCAN+rVV10 relaxation, perturbation theory with a field and Allen–Feldman sums in our DFT code (97 atoms): 3,041 s on 16 vCPUs (AMD EPYC)."]}